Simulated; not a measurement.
{"formula": "Mg2NiCu3", "space_group": "R-3m", "property": "surface energy and work function", "of": {"face": "(1 0 -1 1)", "terminations": ["half a plane of Mg, with Cu at 0.50 Å beneath it as cut", "half a plane of Mg, with NiCu2 at 1.48 Å beneath it as cut"]}, "method": {"name": "r²SCAN on a slab", "program": "dft", "known_error": "In our r²SCAN tests, work functions were 0.2 eV too low on average and up to 0.7 (37 faces of 16 crystals), and five elements' mean surface energies within 21% of measurement; compounds' are untested."}, "notes": ["The slab has no spin, so any moment that Ni would take up at the face is left out.", "The surface stress is rough: in our test on one face of a metal, it went from 0.8 to 1.9 N/m with the mesh and the thickness.", "The cut leaves half of one plane on each side, and a face that ends in a whole plane can have very different values.", "The cut breaks 31.4 Mg–Cu (2.86 to 2.87 Å), 12.1 Mg–Ni (2.84 Å), 9.7 Cu–Cu (2.43 Å), 9.7 Mg–Mg (2.96 to 3.08 Å) and 4.8 Ni–Cu (2.46 Å) bonds per nm², for the two new faces together.", "The slab's two sides differ, so its energy and stress are their means, and any pair of numbers is in the order of the terminations.", "The slab is bare and stoichiometric. A learned potential (PET-OMat) chose its cut and starting positions, from which r²SCAN relaxed it, with its middle held. A reconstruction may have been missed, and no other thickness was tried."], "values": {"mean_surface_energy_J_per_m2": 1.53, "work_function_eV": [3.9, 3.74], "mean_tensile_surface_stress_averaged_over_directions_N_per_m": 0.9, "outer_atoms_move_out_from_slab_middle_A": [{"Mg": -0.15}, {"Mg": -0.22}]}, "structure": {"cell": {"a": 4.852, "c": 12.1}, "sites": [["Mg", "6c", 0, 0, 0.3728], ["Ni", "3a", 0, 0, 0], ["Cu", "9d", 0.5, 0, 0.5]], "relaxed_in": "r²SCAN", "starting_structure": "a calculated one from the Alexandria database", "slab": {"atoms": 48, "thickness_A": 15.9, "surface_cell": {"a": 4.91, "b": 8.44, "gamma": 90.8}}}, "ground_state": {"method": "r²SCAN", "program": "dft", "energy_above_hull_meV_per_atom": 0, "magnetic_order": "none"}, "notes_on_the_results": {"notes": ["Another cut of this face gives 1.53 J/m², as the mean of its two sides.", "Another cut of this face gives 1.53 J/m²."]}, "run_times": {"this_property": ["The learned potential PET-OMat, first guess at the structure, which DFT may not use (6 atoms): 9 s on 4 vCPUs (AMD EPYC).", "The learned potential PET-OMat, screening and relaxations of candidate slabs, 4 runs (at most 112 atoms): from 41 s (1 face) to 3.5 min (12 faces) on 16 vCPUs, summing to 5.8 min.", "r²SCAN relaxation in a fixed cell, 8 runs (cell with vacuum): from 20 s (24 atoms, 64 k-points, 4 steps) to 4.6 min (48 atoms, 40 k-points, 4 steps) on 16 vCPUs, summing to 16 min.", "r²SCAN single point, 13 runs: from 20 s (24 atoms, 144 k-points, cell with vacuum) to 5.1 min (60 atoms, 64 k-points, cell with vacuum) on 16 vCPUs, summing to 21 min.", "r²SCAN single point, 3 runs (6 atoms): from 55 s (2,448 k-points) to 87 s (2,508 k-points) on 4 vCPUs (Intel Xeon), summing to 3.8 min.", "Together these used 12 vCPU-hours.", "These runs were for 8 cuts of its faces together."]}}